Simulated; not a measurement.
{"formula": "Mg4ZnGa", "space_group": "R-3m", "property": "orbital make-up of the electronic states", "method": {"name": "r²SCAN, with Löwdin's projections of the states", "program": "our DFT code", "known_error": "In our tests on 61 crystals, our DFT code and VASP agreed within 0.05 eV on a centre and 1 point on a share nine times in ten, but another choice of orbitals often changes a share by 10 to 60% of itself, and typically moves a centre by 0.1 eV, or by 0.3 for an early metal's d and 0.7 for a metal's p."}, "notes": ["Our DFT code projects the states on free atoms' orbitals, made orthogonal by Löwdin's method, and our own script averages over energy, so counts and shares are approximate.", "A shell's centre is the mean energy of the middle 80% of its filled states, over all its element's atoms, and its marks are the means around their 10% and 90% points. Its count includes its share of the bonds, so a formally empty shell has one too.", "In our tests against measurement (in arXiv:1505.05245 and arXiv:2007.11150), r²SCAN put the d states of Zn and Cd 1.6 to 3.2 eV too high.", "Energies are from the Fermi level, and states are counted down to −17 eV. A shell may have gaps between its marks, so its centre is a mean and needn't be a level. Weight in a distant band can pull a mark far out, and the centre too.", "Densities of states are of both spins, and are converged to about 5%, except beside narrow peaks and in dips. Those at the Fermi level are averaged over about 0.1 eV, so beside a steep edge they take in its tail."], "caution": "Some of these results are doubtful; see the notes after them.", "values": {"filled_shells": {"Zn 3d": {"electrons_per_atom": 10.0, "centre_eV": -7.47, "lower_mark_eV": -7.5, "upper_mark_eV": -7.4}, "Ga 4s": {"electrons_per_atom": 1.7, "centre_eV": -6.27, "lower_mark_eV": -7.7, "upper_mark_eV": -2.2}, "Ga 4p": {"electrons_per_atom": 3.9, "centre_eV": -1.89, "lower_mark_eV": -3.8, "upper_mark_eV": -0.4}}, "states_at_the_fermi_level_per_eV_per_atom": 0.43, "mean_states_per_eV_per_atom_in_ranges_from_the_fermi_level": {"−1.5 to 0 eV": 0.45, "−0.3 to 0 eV": 0.43, "0 to 0.3 eV": 0.42, "0 to 1.5 eV": 0.3}, "shares_at_the_fermi_level_percent": {"Ga 4p": 34, "Ga 4s": 2, "the rest": 64}, "states_at_the_fermi_level_per_eV_per_atom_of_its_element": {"Zn 3d": 0.003, "Ga 4s": 0.04, "Ga 4p": 0.9}}, "structure": {"cell": {"a": 4.542, "c": 22.373}, "sites": [["Mg", "6c", 0, 0, 0.1252], ["Mg", "6c", 0, 0, 0.3755], ["Zn", "3a", 0, 0, 0], ["Ga", "3b", 0, 0, 0.5]], "relaxed_in": "r²SCAN", "starting_structure": "a calculated one from the Alexandria database"}, "ground_state": {"method": "r²SCAN", "program": "our DFT code", "energy_above_hull_meV_per_atom": 99, "magnetic_order": "none"}, "notes_on_the_results": {"notes": ["Within 1.5 eV of the Fermi level the density of states, per eV and atom and averaged over about 0.1 eV, is highest (0.53) at −0.80 eV. Within 1.5 eV of the Fermi level it is lowest (0.17) at +1.30 eV.", "The rest of the states lies in shells that aren't named, such as most elements' outer s, or in no orbital, as between the atoms. At the Fermi level it is so large that the named shells are a poor description. Most metals' empty p shells aren't projected on, so their neighbours' counts and shares take in part of that weight."]}, "run_times": {"this_property": ["Our DFT code, r²SCAN single point with density of states (6 atoms, 9×9×9 k-mesh, 17×17×17 k-mesh for the density of states): 23 s on 16 vCPUs (Intel Xeon)."]}}